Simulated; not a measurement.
{"formula": "CsNaSe", "space_group": "P4/nmm", "property": "Seebeck coefficient against doping and temperature", "of": {"carriers": "electrons"}, "method": {"name": "Boltzmann equation at a constant relaxation time, on HSE06's bands with spin–orbit coupling", "program": "The DFT code and BoltzTraP2 26.3.1", "known_error": "In our only tests with gaps over 1 eV in r²SCAN, on three oxides and TiCoSb, whose gaps reach 2.2 eV, it fell short of all 14 measured coefficients, typically by a third. Our tests had bands that were fitted to HSE06's levels at fewer k-points. Our checks add no k-points between the lines that a note describes, so a value can occasionally be off by several times what they show, above all where many bands cross near an edge, as in a supercell."}, "notes": ["Each mass is that of one parabolic band with as many electrons and the same conductivity or Seebeck coefficient.", "The values without an axis are for grains of all orientations side by side.", "While one sign of carrier conducts, the coefficient depends on how the relaxation time changes with energy, and not on its length. The second set of values has scattering in proportion to the density of states, which in doped crystals missed measurements by more, nearly always falling short, and sometimes had the wrong sign.", "Doping only moves the Fermi level in the static crystal's bands, which is crude at 10²¹ per cm³. Phonon drag and polarons are left out, and whether the crystal can be so doped or so heated isn't calculated.", "The remaining notes are on the crystal's structure and ground state.", "The gap in r²SCAN+rVV10 is typically 20 to 30% too narrow, by our tests."], "caution": "The crystal's structure or ground state is in some doubt; see the notes after the results.", "structure": {"origin_choice": 2, "cell": {"a": 4.941, "c": 8.062}, "sites": [["Cs", "2c", 0.25, 0.25, 0.3505], ["Na", "2a", 0.75, 0.25, 0], ["Se", "2c", 0.25, 0.25, 0.8045]], "relaxed_in": "r²SCAN+rVV10", "starting_structure": "a measured one from the Crystallography Open Database"}, "values": {"net_doping_per_cm3": [1e+18, 1e+19, 1e+20, 1e+21], "seebeck_coefficient_microvolt_per_K": {"300 K": [-320, -141, -38, null], "600 K": [-410, -219, -78, null], "900 K": [-468, -275, -119, null]}, "seebeck_coefficient_with_scattering_by_density_of_states_microvolt_per_K": {"300 K": [-275, null, -20, null], "600 K": [-361, -173, -34, null], "900 K": [-410, -217, -51, null]}, "seebeck_coefficient_by_axis_microvolt_per_K": {"a": {"300 K": [-320, -140, -37, null], "600 K": [-410, -219, -78, null], "900 K": [-469, -276, -124, null]}, "c": {"300 K": [null, null, -41, null], "600 K": [-411, -220, -77, null], "900 K": [-467, -273, -110, null]}}, "conductivity_over_relaxation_time_1e18_per_ohm_m_s": {"300 K": [null, 1.1, 9.3, null], "600 K": [0.1, 1.0, 9.1, null], "900 K": [0.098, 0.97, 8.7, null]}, "conductivity_over_relaxation_time_by_axis_1e18_per_ohm_m_s": {"a": {"300 K": [0.11, 1.1, 9.3, null], "600 K": [0.1, 1.0, 9.1, null], "900 K": [0.098, 0.97, 8.7, null]}, "c": {"300 K": [null, 1.0, 9.4, null], "600 K": [0.1, 1.0, 9.3, null], "900 K": [0.098, 0.97, 8.6, null]}}, "fermi_level_above_the_conduction_band_bottom_eV": {"300 K": [-0.03, 0.05, 0.28, null], "600 K": [-0.12, 0.02, 0.27, null], "900 K": [-0.23, -0.03, 0.24, null]}, "conductivity_mass_in_electron_masses": {"300 K": [null, 0.27, 0.3, null], "600 K": [0.27, 0.28, 0.31, null], "900 K": [0.29, 0.29, 0.32, null]}, "seebeck_mass_in_electron_masses": {"300 K": [0.26, 0.26, 0.28, null], "600 K": [0.26, 0.26, 0.29, null], "900 K": [0.27, 0.28, 0.32, null]}, "highest_power_factor_over_relaxation_time_1e10_W_per_m_K2_s": {"300 K": null, "600 K": 8.5, "900 K": 18}, "doping_at_that_power_factor_per_cm3": {"300 K": null, "600 K": 3e+20, "900 K": 4e+20}, "seebeck_coefficient_at_that_power_factor_microvolt_per_K": {"300 K": null, "600 K": -59, "900 K": -83}, "with_a_coefficient_of_at_least_100_microvolt_per_K": {"highest_power_factor_over_relaxation_time_1e10_W_per_m_K2_s": {"300 K": null, "600 K": 5.8, "900 K": 14}, "doping_at_that_power_factor_per_cm3": {"300 K": null, "600 K": 3e+19, "900 K": 2e+20}, "seebeck_coefficient_at_that_power_factor_microvolt_per_K": {"300 K": null, "600 K": -132, "900 K": -100}}, "gap_of_these_bands_eV": 2.96}, "ground_state": {"method": "r²SCAN+rVV10", "program": "dft", "energy_above_hull_meV_per_atom": 0, "magnetic_order": "none"}, "notes_on_the_results": {"notes": ["HSE06's levels were calculated at every k-point. A rough fit to them, from r²SCAN's bands, served only to choose the first of those k-points.", "The bands have a gap of 2.96 eV, against a gap of 2.68 eV in r²SCAN with spin–orbit coupling.", "Within 0.3 eV of their bottom, the conduction bands have minima at Γ (one valley).", "The sums count the calculated bands' states within 1.2 eV of the band edges, with BoltzTraP2's limit on the Fermi function's argument (fd._FD_XMAX) set to 60. For the second set, our script finds the mean squared velocity at each energy in bins of 0.005 meV, on up to eight randomly shifted k-meshes.", "BoltzTraP2 interpolated the bands from 199 k-points that symmetry leaves distinct, and misses further points near the edges by about 1 meV. The crystal's lattice planes lie up to 8.1 Å apart, so each k-point near a band edge was put on a line of 12 across the zone, at right angles to those planes. As a check, the sums were repeated with lines of half as many, and with a Fourier series that is smoother from one line to the next, each time with other random shifts. That changes the given tables of Seebeck coefficients and conductivities by 5% or less, with a coefficient's size taken as at least 86 μV/K and at most 500. Any that it changes by over 5%, or doesn't give, is null, as is an axis's coefficient wherever its conductivity is. So is any mass or power factor that rests on one, or itself changes by over 10%, or whose best doping isn't settled.", "A Seebeck coefficient is also null where the Fermi level would lie over 0.5 eV beyond the gap, which wasn't calculated.", "The highest power factor is sought among the dopings of 10¹⁷ to 10²¹ per cm³ that give the coefficient the carriers' own sign, and leave the Fermi level within 0.5 eV of the gap. At 600 and 900 K it is still rising at one of those limits. At 600 and 900 K its coefficient is under 100 μV/K in size, so the carriers' own conduction of heat would leave a poor thermoelectric.", "The remaining notes are on the crystal's structure and ground state.", "Learned potentials relaxed some other structures of this formula and put them higher, and DFT didn't calculate them, so one may still be lower."]}, "run_times": {"this_property": ["r²SCAN single point, 2 runs (6 atoms): 5 s (75 k-points) and 9 s (192 k-points) on 4 vCPUs (AMD EPYC).", "r²SCAN single point with band energies, 3 runs (6 atoms, 75 k-points): from 4 s (bands at 5 k-points) to 10 s (bands at 59 k-points) on 4 vCPUs (AMD EPYC), summing to 19 s.", "r²SCAN+SOC single point with band energies, 2 runs (6 atoms, 75 k-points): 6 s (bands at 30 k-points) and 10 s (bands at 47 k-points) on 16 vCPUs.", "r²SCAN+SOC single point with band energies, 2 runs (6 atoms, 75 k-points): 13 s (bands at 10 k-points) and 16 s (bands at 19 k-points) on 4 vCPUs (AMD EPYC).", "Gaussian-process model of a hybrid's correction to the bands, 5 runs: 1 s each on 4 vCPUs (Intel Xeon), summing to 5 s.", "HSE06+SOC single point with band energies, 4 runs (6 atoms, 32 k-points, light settings): from 43 s (bands at 5 k-points) to 54 s (bands at 23 k-points) on 16 vCPUs (AMD EPYC), summing to 3.3 min.", "HSE06+SOC single point with band energies, 2 runs (6 atoms, 32 k-points, light settings): 5.1 min (bands at 87 k-points) and 19 min (bands at 136 k-points) on 16 vCPUs (Intel Xeon).", "BoltzTraP2, band interpolation and Boltzmann transport, 3 runs (6 atoms, 7 bands): from 10 s (136 irreducible k-points) to 12 s (199 irreducible k-points) on 4 vCPUs (AMD EPYC), summing to 34 s.", "BoltzTraP2, band interpolation and search for valleys (6 atoms, 7 bands, 63 irreducible k-points): 3 s on 4 vCPUs (AMD EPYC).", "Together these used 7.4 vCPU-hours."]}}